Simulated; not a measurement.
{"formula": "Ti2SnC", "space_group": "P6_3/mmc", "property": "the elastic constants, and the bulk, shear and Young's moduli", "method": {"name": "small strains, starting from the crystal as relaxed in r²SCAN+rVV10", "program": "our DFT code", "run_in": "r²SCAN+rVV10", "as_run": ["Our DFT code strained the relaxed crystal, in r²SCAN+rVV10."], "in_general": "The cell is strained slightly along each independent direction, its atoms are relaxed, and the elastic constants are read from the stresses, in the ground state's own method and magnetic order. The moduli are Hill's means for a dense polycrystal at 0 K. They say how a perfect crystal gives at first, and nothing of when it yields or breaks. Our DFT code, VASP or ABINIT gives the forces and stresses, and our own scripts fit the constants to them. Outside our DFT code they also relax the atoms, and they correct VASP's stress for its cutoff."}, "notes": ["Our DFT code strained the relaxed crystal, in r²SCAN+rVV10."], "structure": {"cell": {"a": 3.155, "c": 13.696}, "sites": [["Ti", "4f", "1/3", "2/3", 0.5812], ["Sn", "2c", "1/3", "2/3", 0.25], ["C", "2a", 0, 0, 0]], "relaxed_in": "r²SCAN+rVV10", "starting_structure": "a calculated one from the Materials Project"}, "values": {"bulk_modulus_in_GPa": 151, "shear_modulus_in_GPa": 103, "Young's_modulus_in_GPa": 252}, "notes_on_the_results": {"notes": ["Elastic constants in GPa (atoms relaxed under strains of about 2%, x along a and y in the plane of a and b): C₁₁ = 287, C₁₂ = 88.1, C₁₃ = 79.4, C₃₃ = 288, C₄₄ = 106.", "A polycrystal, by Hill's mean: bulk modulus 151 GPa, shear modulus 103 GPa, Young's modulus 252 GPa, Poisson's ratio 0.22."]}, "run_times": {"this_calculation": ["Our DFT code, r²SCAN+rVV10 relaxation in a fixed cell for the elastic constants, 4 runs (8 atoms, 2,205 k-points): from 12 s (3 steps) to 66 s (5 steps) on 16 vCPUs (AMD EPYC), summing to 2.7 min."]}}